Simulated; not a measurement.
{"formula": "Ti", "space_group": "P6_3/mmc", "property": "relaxed structure and ground state", "method": {"name": "r²SCAN", "program": "VASP 6.6.1", "in_general": "The crystal is relaxed with density functional theory in VASP, a plane-wave PAW code, using r²SCAN, a meta-GGA functional, with spin. DFT starts from a learned potential's guess (PET-MAD or PET-OMat) where that lies near the starting structure, and from the starting structure too where the guess goes far. A few collinear magnetic orders are tried wherever a moment survives, and the relaxation keeps the starting symmetry unless such an order lowers it. All this is at 0 K, for perfectly ordered crystals, without zero-point energy, spin–orbit coupling, a Hubbard U or long-range dispersion forces. VASP gives the energies, forces and stresses, and our own optimiser moves the atoms and the cell, with the stress corrected for the finite cutoff."}, "structure": {"cell": {"a": 2.936, "c": 4.637}, "sites": [["Ti", "2c", "1/3", "2/3", 0.25]], "relaxed_in": "r²SCAN", "starting_structure": "a measured one from the Crystallography Open Database", "before_relaxation": {"space_group": "P6_3/mmc", "cell": {"a": 2.95, "c": 4.686}, "sites": [["Ti", "2c", "1/3", "2/3", 0.25]]}}, "values": {"volume_Å3_per_atom": 17.31, "density_g_per_cm3": 4.59, "formation_energy_eV_per_atom": 0.016, "cohesive_energy_eV_per_atom": 4.65, "band_gap_eV": 0.0, "magnetic_order": "none"}, "measured": ["Measured at an unlisted temperature: a = 2.950 Å and c = 4.686 Å (Acta Geologica Sinica 87, 1275, 2013; COD 9017383). The relaxed volume is 2.0% smaller."], "notes_on_the_results": {"notes": ["Relaxed Ti: space group P6_3/mmc, 2 atoms in the primitive cell, 17.31 Å³ per atom, 4.59 g/cm³", "Neighbours: Ti has 12 Ti (6 at 2.87 and 6 at 2.94 Å) [anticuboctahedron].", "Formation energy: 0.016 eV per atom, from ω-Ti (space group P6/mmm, lower in r²SCAN than its usual form).", "Magnetism: no moments. No lower state came from starting with parallel spins.", "Band gap (r²SCAN): none, so it is a metal. The density of states at the Fermi level, averaged over about 0.1 eV, is 0.81 per eV per atom."]}, "run_times": {"this_calculation": ["VASP, r²SCAN single point, 3 runs (2 atoms, light settings): from 19 s (1,352 k-points) to 44 s (1,352 k-points, spin-polarised) on 4 vCPUs (Intel Xeon), summing to 93 s.", "The learned potential PET-OMat, finite-difference Hessian to precondition DFT's relaxation, 2 runs (2 atoms): 10 to 11 s each on 4 vCPUs (Intel Xeon).", "VASP, r²SCAN relaxation (2 atoms, 1,764 k-points, 2 steps): 43 s on 4 vCPUs (Intel Xeon).", "VASP, r²SCAN relaxation (2 atoms, 3,888 k-points, 2 steps): 49 s on 16 vCPUs (Intel Xeon).", "VASP, r²SCAN single point with band energies (2 atoms, 1,521 k-points, bands at 259 k-points): 58 s on 4 vCPUs (Intel Xeon).", "Together these used 27 vCPU-minutes."]}}